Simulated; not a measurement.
{"material": "amorphous In₆₃Zn₃₇ oxide", "family": "amorphous oxide semiconductors", "design": {"base": "In", "second": "Zn", "second_percent": 37, "third": null, "third_percent": 0, "fourth": null, "fourth_percent": 0}, "nominal_atomic_percent": {"In": 27.21, "O": 56.8, "Zn": 15.98}, "method": "One cell of this glass, which learned potentials quenched from the melt and DFT then relaxed. One cell's values scatter about the glass's. Springs kept the hot anions from pairing. So fast a quench leaves more disorder than a real glass has, and the composition may really crystallise or unmix. VASP then calculated the cells in r²SCAN+rVV10 at one k-point, without spin. A cell counts as relaxed if no force is over 0.15 eV/Å. A learned potential proposes how the ions follow a strain or a field, and directions in which it slides are pinned. That can leave one cell's modulus a fifth too high. The moduli are Voigt's averages, an upper bound. Neighbours are counted within 1.32 times the cation's usual distance to its three nearest anions, and their means are over the cations. The mean bond length averages each kind of bond's median. The formation energy is from the elements' crystals and molecules, whose runs had their own cutoff and k-meshes, with no correction. The electrons' responses are plain r²SCAN's. ε∞ is from our DFT code, by perturbation theory on a 3×3×3 mesh, with the cells as VASP had relaxed them. The ions' part of κ is VASP's, with Born charges from a finite field at one k-point. The spectrum is VASP's, of independent electrons on a 3×3×3 mesh, with the empty bands raised by HSE06's shift. Tauc's line is fitted where α is 30,000 to 200,000 per cm, and no gap is given where it ends well below the cells' lowest transitions. The index is at 633 nm, from our DFT code's ε∞, with that spectrum's dispersion.", "check_against_measurements": {"summary": "Against measurements on dense films and bulk glasses of oxides and oxynitrides, this method's mean error, and its root-mean-square error in a change, were: density 1% low and 5% (45 cases); Young's modulus 18% low and 21% (29 cases); index 1% high and 3% (34 cases); dielectric constant κ 3% low and 37% (76 cases); Tauc gap 13% low and 23% (31 cases, and 1 with no value). Over amorphous materials of all sorts, they were 1% high and 2% for 50 bond lengths, and 1% high and 13% for 53 coordination numbers. No formation energy or thermal conductivity was compared. Those cases had ε∞ from VASP's finite field at one k-point, so the index and κ with our DFT code's ε∞ haven't been compared with measurements.", "properties": {"density": {"bar": "met", "least_change_taken_as_resolved": "12%"}, "Young's modulus": {"bar": "missed, with an error in a change of 21% (23% among films), against a bar of 11% and 64% for predicting no change", "least_change_taken_as_resolved": "26%"}, "refractive index": {"bar": "missed, with an error in a change of 4.1% among films, against a bar of 3.5% and 19% for predicting no change", "least_change_taken_as_resolved": "7%"}, "dielectric constant κ": {"bar": "missed, with an error in a change of 37% (45% among films), against a bar of 15% and 90% for predicting no change", "least_change_taken_as_resolved": "57%"}, "mean bond length": {"bar": "missed, with an error in a change of 2.7% among films, against a bar of 2% and 22% for predicting no change", "least_change_taken_as_resolved": "4%"}, "mean coordination number": {"bar": "missed, with an error in a change of 13% (15% among films), against a bar of 10% and 69% for predicting no change", "least_change_taken_as_resolved": "17%"}}}, "atoms_in_the_cell": {"In": 26, "O": 55, "Zn": 16}, "density_g_per_cm3": 6.354, "youngs_modulus_gpa": 107.962, "mean_coordination": 4.905, "mean_bond_length_angstrom": 2.101, "formation_energy_ev_per_atom": -1.7, "static_dielectric_constant": 14.562, "refractive_index": 2.195, "bulk_modulus_gpa": 103.48, "shear_modulus_gpa": 40.706, "electronic_dielectric_constant": 4.438, "hse06_gap_between_levels_at_gamma_ev": 2.233, "failures": [], "structure_from_the_learned_potential": {"cubic_cell_side_angstrom": 10.88, "positions_angstrom": {"In": [[6.297, 9.085, 5.965], [5.898, 5.05, 0.104], [9.664, 3.03, 7.587], [0.111, 8.461, 2.037], [5.963, 6.581, 3.416], [4.205, 6.695, 6.316], [1.509, 4.789, 6.907], [2.387, 9.514, 10.82], [9.758, 8.936, 7.648], [8.332, 7.942, 10.753], [6.635, 3.862, 5.367], [5.047, 9.009, 9.178], [8.856, 6.171, 5.496], [8.96, 5.614, 2.217], [1.836, 3.307, 9.881], [3.637, 3.516, 1.83], [10.36, 5.655, 9.801], [5.064, 1.409, 10.323], [8.26, 2.834, 10.381], [10.497, 0.306, 10.486], [3.236, 8.822, 3.357], [7.634, 10.807, 8.972], [1.619, 0.74, 7.631], [10.653, 3.022, 4.681], [5.27, 0.973, 3.338], [8.079, 8.956, 3.215]], "O": [[1.826, 3.564, 5.239], [7.164, 1.031, 10.722], [4.713, 7.804, 2.066], [3.46, 10.832, 3.009], [3.927, 2.645, 3.79], [6.707, 6.575, 9.965], [1.973, 2.386, 1.163], [6.733, 9.234, 10.391], [5.21, 2.169, 1.433], [7.902, 9.814, 7.159], [8.854, 4.343, 8.986], [7.876, 4.222, 1.023], [1.169, 9.067, 3.925], [3.151, 0.659, 6.321], [6.111, 3.39, 9.735], [2.184, 6.412, 5.686], [5.41, 7.953, 7.449], [5.045, 5.314, 4.922], [7.53, 7.23, 2.003], [7.386, 5.332, 6.678], [0.044, 3.843, 10.728], [4.594, 8.141, 4.786], [9.042, 2.239, 5.774], [6.03, 0.137, 5.255], [3.734, 5.18, 7.727], [10.471, 4.092, 2.897], [1.455, 0.065, 9.543], [5.639, 2.757, 6.748], [1.335, 5.4, 8.908], [2.692, 5.242, 2.757], [3.635, 5.079, 0.022], [10.138, 7.603, 6.161], [0.869, 10.346, 1.183], [6.631, 10.378, 2.439], [3.53, 2.397, 9.207], [9.413, 9.664, 9.617], [10.023, 6.757, 0.691], [9.213, 1.482, 8.958], [10.337, 4.624, 6.168], [0.816, 1.271, 3.996], [9.186, 7.138, 8.848], [0.905, 2.742, 7.915], [3.233, 8.055, 9.56], [4.287, 10.326, 0.043], [5.52, 0.143, 8.486], [2.095, 7.978, 1.487], [6.913, 2.3, 3.875], [0.225, 10.343, 6.76], [5.409, 4.882, 2.135], [9.545, 1.583, 0.986], [9.155, 9.386, 1.438], [7.807, 5.106, 3.947], [7.358, 7.742, 4.751], [9.076, 10.458, 4.21], [10.43, 6.817, 3.446]], "Zn": [[3.376, 6.515, 1.344], [1.822, 0.753, 2.313], [0.049, 2.861, 1.494], [2.598, 1.7, 4.841], [3.1, 6.182, 9.302], [7.902, 0.851, 5.049], [8.107, 0.313, 1.428], [0.02, 10.517, 4.835], [0.815, 7.617, 5.135], [0.92, 5.526, 3.125], [4.826, 3.628, 8.225], [5.599, 9.316, 1.161], [4.996, 0.978, 6.772], [6.735, 3.373, 2.338], [3.393, 4.454, 4.487], [7.598, 5.88, 8.439]]}}, "structure_relaxed_by_dft": {"cubic_cell_side_angstrom": 10.868, "positions_angstrom": {"In": [[6.297, 9.069, 5.961], [5.883, 5.052, 0.1], [9.646, 3.041, 7.577], [0.114, 8.45, 2.036], [5.963, 6.562, 3.407], [4.204, 6.681, 6.303], [1.507, 4.784, 6.898], [2.383, 9.505, 10.809], [9.757, 8.937, 7.646], [8.321, 7.937, 10.747], [6.66, 3.844, 5.363], [5.059, 8.975, 9.177], [8.863, 6.173, 5.476], [8.96, 5.604, 2.21], [1.848, 3.327, 9.876], [3.63, 3.508, 1.829], [10.338, 5.647, 9.789], [5.056, 1.4, 10.309], [8.245, 2.833, 10.364], [10.49, 0.319, 10.476], [3.239, 8.803, 3.351], [7.629, 10.797, 8.963], [1.63, 0.757, 7.633], [10.633, 3.017, 4.677], [5.264, 0.967, 3.336], [8.073, 8.941, 3.211]], "O": [[1.818, 3.567, 5.223], [7.153, 1.035, 10.71], [4.707, 7.784, 2.061], [3.459, 10.808, 2.999], [3.922, 2.633, 3.781], [6.654, 6.59, 9.938], [1.967, 2.381, 1.154], [6.735, 9.235, 10.388], [5.199, 2.16, 1.429], [7.896, 9.8, 7.148], [8.828, 4.346, 8.979], [7.863, 4.236, 1.006], [1.176, 9.059, 3.911], [3.148, 0.651, 6.307], [6.09, 3.388, 9.728], [2.188, 6.405, 5.669], [5.401, 7.934, 7.442], [5.059, 5.303, 4.923], [7.521, 7.213, 1.987], [7.397, 5.325, 6.661], [0.037, 3.835, 10.705], [4.597, 8.129, 4.78], [8.987, 2.279, 5.761], [6.018, 0.129, 5.242], [3.712, 5.165, 7.707], [10.459, 4.096, 2.9], [1.453, 0.056, 9.53], [5.653, 2.752, 6.747], [1.327, 5.404, 8.899], [2.686, 5.232, 2.758], [3.607, 5.047, 0.014], [10.144, 7.585, 6.186], [0.861, 10.333, 1.182], [6.624, 10.361, 2.45], [3.512, 2.368, 9.182], [9.409, 9.661, 9.608], [10.028, 6.754, 0.696], [9.207, 1.486, 8.944], [10.33, 4.627, 6.154], [0.804, 1.278, 3.99], [9.163, 7.136, 8.851], [0.902, 2.755, 7.908], [3.223, 8.052, 9.538], [4.282, 10.306, 0.04], [5.511, 0.129, 8.476], [2.092, 7.965, 1.481], [6.906, 2.291, 3.859], [0.24, 10.336, 6.758], [5.397, 4.875, 2.129], [9.53, 1.592, 0.987], [9.148, 9.373, 1.442], [7.802, 5.093, 3.934], [7.361, 7.726, 4.746], [9.072, 10.434, 4.215], [10.403, 6.818, 3.462]], "Zn": [[3.36, 6.499, 1.337], [1.818, 0.75, 2.312], [0.051, 2.868, 1.497], [2.588, 1.705, 4.838], [3.092, 6.182, 9.287], [7.895, 0.847, 5.043], [8.096, 0.318, 1.43], [0.029, 10.499, 4.832], [0.818, 7.621, 5.136], [0.924, 5.516, 3.178], [4.814, 3.621, 8.214], [5.588, 9.307, 1.168], [4.996, 0.97, 6.766], [6.733, 3.362, 2.321], [3.404, 4.446, 4.491], [7.57, 5.887, 8.422]]}}, "run_times": ["melt and quench on the learned potential PET-MAD-S 1.6 (97 atoms): 5,410 s on 16 vCPUs (Intel Xeon).", "r²SCAN response to a field in our DFT code, 4 runs (97 to 102 atoms): 27 to 31 s each on one H100."]}